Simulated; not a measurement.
{"formula": "K4U3O8(AsO4)2", "space_group": "P2_1/c", "property": "refractive index and optical absorption", "method": {"name": "r²SCAN with spin–orbit coupling, by independent particles, with the shift that would give HSE06's gap without the coupling, and without excitons, local fields or phonons", "program": "dft", "known_error": "In our tests it missed 15 measured gaps of compounds of Tl, Pb or Bi by 0.4 eV on average, mostly too low, and eight refractive indices were 4% too high."}, "notes": ["Each transition is smeared by 0.1 eV, which limits how well an onset is placed.", "The onsets share the error of HSE06's gap.", "The remaining notes are on the crystal's structure and ground state.", "Where empty 5f levels set the gap, that in r²SCAN can be far narrower than a hybrid functional's, and we haven't tested it against measurement.", "With spin–orbit coupling a gap in r²SCAN is usually too narrow, so it needn't be nearer the real one than the gap without."], "caution": "Some of these results are doubtful; see the notes after them.", "structure": {"cell": {"a": 6.822, "b": 17.425, "c": 7.128, "beta": 99.15}, "sites": [["K", "4e", 0.3301, 0.1979, 0.2257], ["K", "4e", 0.4629, 0.0516, 0.7428], ["U", "2a", 0, 0, 0], ["U", "4e", 0.0714, 0.603, 0.0172], ["As", "4e", 0.2023, 0.6811, 0.5304], ["O", "4e", 0.0214, 0.003, 0.6864], ["O", "4e", 0.0819, 0.7351, 0.0284], ["O", "4e", 0.0823, 0.6272, 0.3459], ["O", "4e", 0.1404, 0.6209, 0.7009], ["O", "4e", 0.1936, 0.126, 0.5189], ["O", "4e", 0.2548, 0.0348, 0.0444], ["O", "4e", 0.3396, 0.5856, 0.0675], ["O", "4e", 0.4458, 0.6891, 0.5445]], "relaxed_in": "r²SCAN", "starting_structure": "a measured one from the Crystallography Open Database"}, "values": {"refractive_index_at_long_wavelengths": 1.79, "electronic_permittivity": 3.2, "refractive_index_at_589_nm": 1.83, "refractive_index_at_589_nm_by_polarisation": {"along b": 1.81, "perpendicular to the ab plane": 1.83, "along a": 1.85}, "birefringence_at_long_wavelengths": 0.05, "birefringence_at_589_nm": 0.033, "abbe_number": 25, "onset_of_direct_absorption_at_1_per_μm_eV": 3.67, "onset_above_band_gap_eV": 0.05, "onset_of_direct_absorption_at_10_per_μm_eV": 4.16, "direct_absorption_at_589_nm_per_μm": 0, "efficiency_of_an_ideal_solar_cell_0.5_μm_thick_by_direct_absorption_percent": 0.7}, "ground_state": {"method": "r²SCAN", "program": "dft", "energy_above_hull_meV_per_atom": 0, "magnetic_order": "none"}, "notes_on_the_results": {"notes": ["Every transition is moved up by 1.73 eV, which without the coupling would make the least direct gap 4.00 eV, as in HSE06. The coupling narrows r²SCAN's least direct gap by 0.37 eV, to 1.89 eV, which the shift makes 3.62 eV. It narrows r²SCAN's band gap by 0.38 eV, and the same change turns the 4.00 eV in HSE06 into 3.62 eV.", "Some polarisation reaches 1 per μm at 3.62 eV, and at 4.19 eV all of them do, a spread of 0.57 eV. The first polarisation lies along c and the last perpendicular to the bc plane, 89° apart.", "Up to 11 eV, the mean ε₂, smoothed by 0.1 eV, has peaks of 1.6 at 4.6 eV, 1.5 at 5.7 eV and 3.0 at 9.2 eV.", "Without the coupling, by the same functional and shift, absorption would reach 1 per μm at 4.00 eV, which is at its band gap of 4.00 eV; the spread between polarisations would be 0.52 eV; the index at 589 nm would be 1.83; the Abbe number would be 26.2; a film's efficiency would be 0.0%.", "With an empty 5f shell, the real absorption can begin far under HSE06's gap. UO₃'s begins about 1 eV under it (Wei et al., Chem. Sci. 16, 6744, 2025), and uranyl salts absorb from 2.5 eV (Skrodzki et al., Sci. Rep. 8, 11629, 2018), though our HSE06 gives UO₂F₂ a gap of 5.0 eV. r²SCAN misplaces the f levels of uranium, so the transitions from or to them are unreliable.", "A uranyl group also absorbs light from about 2.5 eV (Skrodzki et al., 2018, Sci. Rep. 8, 11629), by an excitation within the group, which a band gap leaves out.", "The remaining notes are on the crystal's structure and ground state.", "The ground state's band edges weren't searched for again with spin–orbit coupling, so its gap with that may be too wide."]}, "run_times": {"this_property": ["r²SCAN single point (50 atoms, 12 k-points): 13 s on 16 vCPUs (AMD EPYC).", "HSE06 single point with band energies (50 atoms, 12 k-points, bands at 6 k-points): 8.3 min on 32 vCPUs (AMD EPYC).", "r²SCAN+SOC single point with band energies (50 atoms, 12 k-points, with a search for the band edges over many further k-points): 66 s on 16 vCPUs (AMD EPYC).", "r²SCAN+SOC single point with independent-particle optics (50 atoms, 16 k-points, 128-point k-mesh for the optics, 480 empty bands): 2.1 h on 32 vCPUs (AMD EPYC).", "r²SCAN single point with independent-particle optics, 2 runs (50 atoms, 444 bands): 99 s (16 k-points, 128-point k-mesh for the optics) and 1.7 min (20 k-points, k·p interpolation between the k-points) on 16 vCPUs (AMD EPYC).", "Together these used 72 vCPU-hours."]}}